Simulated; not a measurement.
{"formula": "Cu2AgAu4", "space_group": "Pbam", "property": "Bader charges", "method": {"name": "r²SCAN, with Bader's analysis of the density", "program": "our DFT code", "known_error": "In our tests on over 100 crystals, our DFT code's and VASP's mean charges of an element differed by 0.01 e in the median, and by about 0.3 e at most, in perchlorates, where our DFT code's match a calculation with all the electrons."}, "notes": ["Sites are numbered by element in the order of the structure's list, and are given only where an element's atoms differ by 0.05 e or more.", "A Bader charge is not an oxidation state: in a salt it's usually smaller, and in an alloy it also counts how the atoms share the space.", "Our own script averages the atoms' charges, and gives any maximum of the density on a bond between two like atoms of a non-metal or metalloid to those atoms.", "Electrons between the atoms, as in an electride, count as an atom's unless the density has a maximum there.", "The values leave out spin–orbit coupling."], "values": {"mean_charges_e": {"Cu": 0.35, "Ag": 0.2, "Au": -0.22}, "charges_of_unlike_sites_e": {"Au1": -0.25, "Au2": -0.2}, "mean_basin_volumes_Å3": {"Cu": 11.2, "Ag": 16.5, "Au": 19.3}}, "structure": {"cell": {"a": 5.373, "b": 10.338, "c": 4.183}, "sites": [["Cu", "4g", 0.167, 0.1458, 0], ["Ag", "2b", 0, 0, 0.5], ["Au", "4g", 0.1822, 0.4041, 0], ["Au", "4h", 0.0786, 0.7258, 0.5]], "relaxed_in": "r²SCAN", "starting_structure": "a calculated one from the Alexandria database"}, "ground_state": {"method": "r²SCAN", "program": "our DFT code", "energy_above_hull_meV_per_atom": 78, "magnetic_order": "none"}, "run_times": {"this_property": ["Our DFT code, r²SCAN single point with Bader charges (14 atoms, 378 k-points): 30 s on 16 vCPUs (Intel Xeon)."]}}